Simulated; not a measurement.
{"formula": "SrGaS3", "space_group": "P-1", "property": "spin–orbit splittings at the band edges", "method": {"name": "r²SCAN with spin–orbit coupling", "program": "dft", "known_error": "In our tests on 11 semiconductors with no atom heavier than tellurium, r²SCAN's split-off energies were typically 5% under the measured ones (in Carrier and Wei, arXiv:cond-mat/0403409), while its gaps are usually too narrow, and its spin splittings have had only one test against measurement (Sakano et al., arXiv:1205.3005)."}, "notes": ["The bands, and so the gap, were made self-consistent with spin–orbit coupling, with no atom moved.", "The crystal has an inversion, which with time reversal keeps every level twofold, so no band's spins are split.", "Coordinates of k are in the reciprocal axes of the conventional cell.", "The remaining notes are on the crystal's structure and ground state.", "The gap in r²SCAN is typically 20 to 30% too narrow, by our tests."], "values": {"r²SCAN_gap_without_the_coupling_eV": 2.74, "r²SCAN_gap_with_the_coupling_eV": 2.74, "valence_top_at": "zone-boundary point k = (0.5, 0.5, 0)", "conduction_bottom_at": "near k = (−0.1, 0.19, 0.15)", "valence_spin_splitting_meV": 0, "valence_spin_splitting_coefficient_α_eV_Å": 0, "conduction_spin_splitting_meV": 0, "conduction_spin_splitting_coefficient_α_eV_Å": 0}, "structure": {"cell": {"a": 4.59, "b": 7.247, "c": 7.345, "alpha": 81.73, "beta": 84.58, "gamma": 85.36}, "sites": [["Sr", "2i", 0.2412, 0.3371, 0.3013], ["Ga", "2i", 0.0532, 0.1333, 0.8158], ["S", "2i", 0.1812, 0.9199, 0.4417], ["S", "2i", 0.2345, 0.8357, 0.9166], ["S", "2i", 0.288, 0.386, 0.7034]], "relaxed_in": "r²SCAN", "starting_structure": "a calculated one from the Alexandria database"}, "ground_state": {"method": "r²SCAN", "program": "dft", "energy_above_hull_meV_per_atom": 81, "magnetic_order": "none"}, "notes_on_the_results": {"notes": ["Without the coupling, neither edge is a threefold level that lies clear of the other bands, so no split-off energy is given."]}, "run_times": {"this_property": ["r²SCAN+SOC single point with band energies (10 atoms, 45 k-points, with a search for the band edges over many further k-points): 10 s on 16 vCPUs (AMD EPYC)."]}}